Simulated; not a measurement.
{"material": "ZnS₀.₆₈₇₅Se₀.₃₁₂₅/AlP on Al₀.₈₁₂₅Ga₀.₁₈₇₅P(110)", "family": "junctions between semiconductors of different families", "design": {"substrate": "Al0.8125Ga0.1875P", "face": "110", "first": "ZnS0.6875Se0.3125", "second": "AlP"}, "junction": "ZnS₀.₆₈₇₅Se₀.₃₁₂₅/AlP on Al₀.₈₁₂₅Ga₀.₁₈₇₅P(110)", "substrate": "Al0.8125Ga0.1875P", "face": "110", "method": "VASP. Each layer is strained to the substrate's lattice and relaxed in r²SCAN+rVV10. Its band edges are HSE06's, plus the shift that spin–orbit coupling gives the valence edge in r²SCAN. A superlattice of the two, relaxed in r²SCAN, lines them up. An alloy's conduction edge is the centre of its lowest unfolded valley. Its valence edge comes from the centre of its cell's three top levels, split again by the standard three-band formula, with its parents' calculated splitting under this strain and the cell's own strength of spin–orbit coupling.", "check_against_measurements": {"summary": "Against 14 measured junctions between families, the barrier for holes missed by 0.38 eV on average and by up to 0.75. Ten have germanium or its tin alloy as one side, six of them from one laboratory, and all ten steps came out too large in size. Only two join a III–V to a II–VI, and both came out about 0.2 eV too small. The other two, with silicon and copper chloride, came out 0.6 eV too small, and silicon-rich layers were left out of these rules after that was seen. Ten were measured on (001), where the offset depends on the interface's make-up, and all were calculated on (110). Barriers for electrons missed by 0.34 on average, their changes were no better than predicting none, and the gaps weren't scored.", "properties": {"barrier for holes": {"bar": "missed, with values 0.38 eV off on average against a bar of 0.34, though its error in a change is 0.17 where predicting no change has 0.49", "least_change_taken_as_resolved": "0.65 eV"}}, "failed": {"barrier for electrons": "an error in a change of 0.34 eV, against a bar of 0.17 and 0.33 for predicting no change"}}, "limits": "The atoms are at rest and the interfaces abrupt. Each layer is taken as coherent and uniform, whether or not it could be grown so. This method's gaps are mostly too small, by up to about 0.3 eV in cubic III–V compounds, 0.5 in cubic II–VI ones and 0.9 in ZnO, so it can close a narrow gap that is really open. Real interfaces between families mix and dope each other, which is left out. Against the centre of the top levels in cells of 256 atoms, in r²SCAN without spin–orbit coupling, an alloy's valence edge was mostly within 0.04 eV, but up to 0.12 too low in alloys of very unlike anions, whose highest, partly localised level lay up to 0.18 above it. The small cell also mixes the valleys, so the conduction edge can lie 0.3 eV above the cell's lowest level, and is then uncertain by about 0.1.", "definition": "A barrier is the step in energy that a carrier meets in passing from the first layer into the second, as the mean of the superlattice's two interfaces. For electrons it is the second layer's conduction edge less the first's, and for holes the first layer's valence edge less the second's.", "barriers_eV": {"HSE06": {"electrons": -0.325, "holes": -0.41}, "HSE06 with spin–orbit coupling": {"electrons": -0.325, "holes": -0.359}}, "alignment_as_calculated": "of type I, with both carriers in the second layer, though its smaller barrier is near enough to zero for the method's error to change the type", "first_layer": {"material": "ZnS0.6875Se0.3125", "cell": "one special quasirandom structure of 32 atoms", "unstrained_a_by_Vegards_law_A": 5.458, "mean_strain_in_plane_percent": 0.0, "strain_along_growth_axis_percent": -0.05, "mean_tensile_stress_in_plane_GPa": 0.0, "mean_bond_lengths_A": {"Zn–S": 2.336, "Zn–Se": 2.425}, "band_gap_eV": {"HSE06": 2.997, "HSE06 with spin–orbit coupling": 2.926}, "HSE06_valleys_above_conduction_edge_eV": {"Γ": [0.0], "X": [1.08, 1.08, 1.08], "L": [1.19, 1.19, 1.2, 1.2], "Δ": [1.22, 1.22, 1.21]}, "splitting_of_top_two_valence_bands_from_its_parents_under_this_strain_eV": 0.0, "small_cells_own_highest_level_above_the_valence_edge_eV": 0.024, "structure_before_relaxing": {"cell_A": [[7.719, 0.0, 0.0], [0.0, 10.916, 0.0], [0.0, 0.0, 7.719]], "symbols": ["Zn", "S", "Zn", "S", "Zn", "Se", "Zn", "S", "Zn", "S", "Zn", "S", "Zn", "S", "Zn", "Se", "Zn", "S", "Zn", "S", "Zn", "S", "Zn", "S", "Zn", "S", "Zn", "Se", "Zn", "Se", "Zn", "Se"], "positions_A": [[0.0, 0.0, 0.965], [0.0, 1.364, 2.895], [1.93, 2.729, 2.895], [1.93, 4.093, 0.965], [0.0, 0.0, 4.824], [0.0, 1.364, 6.754], [1.93, 2.729, 6.754], [1.93, 4.093, 4.824], [0.0, 5.458, 0.965], [0.0, 6.822, 2.895], [1.93, 8.187, 2.895], [1.93, 9.552, 0.965], [0.0, 5.458, 4.824], [0.0, 6.822, 6.754], [1.93, 8.187, 6.754], [1.93, 9.552, 4.824], [3.859, 0.0, 0.965], [3.859, 1.364, 2.895], [5.789, 2.729, 2.895], [5.789, 4.093, 0.965], [3.859, 0.0, 4.824], [3.859, 1.364, 6.754], [5.789, 2.729, 6.754], [5.789, 4.093, 4.824], [3.859, 5.458, 0.965], [3.859, 6.822, 2.895], [5.789, 8.187, 2.895], [5.789, 9.552, 0.965], [3.859, 5.458, 4.824], [3.859, 6.822, 6.754], [5.789, 8.187, 6.754], [5.789, 9.552, 4.824]]}, "structure_after_relaxing": {"cell_A": [[7.719, 0.0, 0.0], [0.0, 10.916, 0.0], [0.0, 0.0, 7.715]], "symbols": ["Zn", "S", "Zn", "S", "Zn", "Se", "Zn", "S", "Zn", "S", "Zn", "S", "Zn", "S", "Zn", "Se", "Zn", "S", "Zn", "S", "Zn", "S", "Zn", "S", "Zn", "S", "Zn", "Se", "Zn", "Se", "Zn", "Se"], "positions_A": [[0.06, 0.017, 1.033], [0.009, 1.428, 2.878], [1.928, 2.75, 2.893], [1.926, 4.094, 0.985], [0.002, 0.072, 4.751], [0.007, 1.419, 6.763], [1.988, 2.815, 6.75], [1.926, 4.095, 4.8], [0.0, 5.425, 0.969], [0.013, 6.766, 2.885], [1.933, 8.116, 2.834], [1.933, 9.552, 0.987], [0.005, 5.436, 4.818], [0.014, 6.76, 6.76], [1.868, 8.182, 6.813], [1.935, 9.547, 4.803], [3.799, 0.058, 0.967], [3.85, 1.42, 2.881], [5.791, 2.736, 2.886], [5.793, 4.093, 0.986], [3.856, 0.114, 4.821], [3.85, 1.42, 6.764], [5.73, 2.802, 6.758], [5.792, 4.092, 4.801], [3.86, 5.384, 1.031], [3.847, 6.771, 2.884], [5.786, 8.06, 2.889], [5.785, 9.557, 0.985], [3.854, 5.397, 4.755], [3.847, 6.769, 6.759], [5.853, 8.127, 6.754], [5.784, 9.551, 4.8]]}}, "second_layer": {"material": "AlP", "cell": "four atoms", "unstrained_a_by_Vegards_law_A": 5.463, "mean_strain_in_plane_percent": -0.09, "strain_along_growth_axis_percent": 0.06, "mean_tensile_stress_in_plane_GPa": -0.2, "mean_bond_lengths_A": {"Al–P": 2.365}, "band_gap_eV": {"HSE06": 2.262, "HSE06 with spin–orbit coupling": 2.243}, "HSE06_valleys_above_conduction_edge_eV": {"X": [0.0, 0.0, 0.0], "Δ": [0.18, 0.18, 0.17], "L": [1.39, 1.39, 1.38, 1.38], "Γ": [1.95]}, "r2SCAN_splitting_of_top_two_valence_bands_eV": 0.004, "structure_before_relaxing": {"cell_A": [[3.859, 0.0, 0.0], [0.0, 5.458, 0.0], [0.0, 0.0, 3.865]], "symbols": ["Al", "P", "Al", "P"], "positions_A": [[0.0, 0.0, 0.966], [0.0, 1.364, 2.899], [1.93, 2.729, 2.899], [1.93, 4.093, 0.966]]}, "structure_after_relaxing": {"cell_A": [[3.859, 0.0, 0.0], [0.0, 5.458, 0.0], [0.0, 0.0, 3.865]], "symbols": ["Al", "P", "Al", "P"], "positions_A": [[0.0, 0.0, 0.966], [0.0, 1.364, 2.899], [1.93, 2.729, 2.899], [1.93, 4.093, 0.966]]}}, "superlattice_before_relaxing": {"cell_A": [[7.719, 0.0, 0.0], [0.0, 10.916, 0.0], [0.0, 0.0, 30.89]], "symbols": ["Zn", "S", "Zn", "S", "Zn", "Se", "Zn", "S", "Zn", "S", "Zn", "S", "Zn", "S", "Zn", "Se", "Zn", "S", "Zn", "S", "Zn", "S", "Zn", "S", "Zn", "S", "Zn", "Se", "Zn", "Se", "Zn", "Se", "Zn", "S", "Zn", "S", "Zn", "Se", "Zn", "S", "Zn", "S", "Zn", "S", "Zn", "S", "Zn", "Se", "Zn", "S", "Zn", "S", "Zn", "S", "Zn", "S", "Zn", "S", "Zn", "Se", "Zn", "Se", "Zn", "Se", "Al", "P", "Al", "P", "Al", "P", "Al", "P", "Al", "P", "Al", "P", "Al", "P", "Al", "P", "Al", "P", "Al", "P", "Al", "P", "Al", "P", "Al", "P", "Al", "P", "Al", "P", "Al", "P", "Al", "P", "Al", "P", "Al", "P", "Al", "P", "Al", "P", "Al", "P", "Al", "P", "Al", "P", "Al", "P", "Al", "P", "Al", "P", "Al", "P", "Al", "P", "Al", "P", "Al", "P", "Al", "P"], "positions_A": [[0.06, 0.017, 1.033], [0.009, 1.428, 2.878], [1.928, 2.75, 2.893], [1.926, 4.094, 0.985], [0.002, 0.072, 4.751], [0.007, 1.419, 6.763], [1.988, 2.815, 6.75], [1.926, 4.095, 4.8], [0.0, 5.425, 0.969], [0.013, 6.766, 2.885], [1.933, 8.116, 2.834], [1.933, 9.552, 0.987], [0.005, 5.436, 4.818], [0.014, 6.76, 6.76], [1.868, 8.182, 6.813], [1.935, 9.547, 4.803], [3.799, 0.058, 0.967], [3.85, 1.42, 2.881], [5.791, 2.736, 2.886], [5.793, 4.093, 0.986], [3.856, 0.114, 4.821], [3.85, 1.42, 6.764], [5.73, 2.802, 6.758], [5.792, 4.092, 4.801], [3.86, 5.384, 1.031], [3.847, 6.771, 2.884], [5.786, 8.06, 2.889], [5.785, 9.557, 0.985], [3.854, 5.397, 4.755], [3.847, 6.769, 6.759], [5.853, 8.127, 6.754], [5.784, 9.551, 4.8], [0.06, 0.017, 8.748], [0.009, 1.428, 10.593], [1.928, 2.75, 10.608], [1.926, 4.094, 8.7], [0.002, 0.072, 12.466], [0.007, 1.419, 14.478], [1.988, 2.815, 14.465], [1.926, 4.095, 12.516], [0.0, 5.425, 8.684], [0.013, 6.766, 10.6], [1.933, 8.116, 10.549], [1.933, 9.552, 8.702], [0.005, 5.436, 12.533], [0.014, 6.76, 14.475], [1.868, 8.182, 14.528], [1.935, 9.547, 12.518], [3.799, 0.058, 8.682], [3.85, 1.42, 10.596], [5.791, 2.736, 10.601], [5.793, 4.093, 8.701], [3.856, 0.114, 12.536], [3.85, 1.42, 14.479], [5.73, 2.802, 14.473], [5.792, 4.092, 12.516], [3.86, 5.384, 8.746], [3.847, 6.771, 10.599], [5.786, 8.06, 10.604], [5.785, 9.557, 8.701], [3.854, 5.397, 12.47], [3.847, 6.769, 14.474], [5.853, 8.127, 14.469], [5.784, 9.551, 12.516], [0.0, 0.0, 16.396], [0.0, 1.364, 18.329], [1.93, 2.729, 18.329], [1.93, 4.093, 16.396], [0.0, 0.0, 20.262], [0.0, 1.364, 22.194], [1.93, 2.729, 22.194], [1.93, 4.093, 20.262], [0.0, 0.0, 24.127], [0.0, 1.364, 26.059], [1.93, 2.729, 26.059], [1.93, 4.093, 24.127], [0.0, 0.0, 27.992], [0.0, 1.364, 29.924], [1.93, 2.729, 29.924], [1.93, 4.093, 27.992], [0.0, 5.458, 16.396], [0.0, 6.822, 18.329], [1.93, 8.187, 18.329], [1.93, 9.552, 16.396], [0.0, 5.458, 20.262], [0.0, 6.822, 22.194], [1.93, 8.187, 22.194], [1.93, 9.552, 20.262], [0.0, 5.458, 24.127], [0.0, 6.822, 26.059], [1.93, 8.187, 26.059], [1.93, 9.552, 24.127], [0.0, 5.458, 27.992], [0.0, 6.822, 29.924], [1.93, 8.187, 29.924], [1.93, 9.552, 27.992], [3.859, 0.0, 16.396], [3.859, 1.364, 18.329], [5.789, 2.729, 18.329], [5.789, 4.093, 16.396], [3.859, 0.0, 20.262], [3.859, 1.364, 22.194], [5.789, 2.729, 22.194], [5.789, 4.093, 20.262], [3.859, 0.0, 24.127], [3.859, 1.364, 26.059], [5.789, 2.729, 26.059], [5.789, 4.093, 24.127], [3.859, 0.0, 27.992], [3.859, 1.364, 29.924], [5.789, 2.729, 29.924], [5.789, 4.093, 27.992], [3.859, 5.458, 16.396], [3.859, 6.822, 18.329], [5.789, 8.187, 18.329], [5.789, 9.552, 16.396], [3.859, 5.458, 20.262], [3.859, 6.822, 22.194], [5.789, 8.187, 22.194], [5.789, 9.552, 20.262], [3.859, 5.458, 24.127], [3.859, 6.822, 26.059], [5.789, 8.187, 26.059], [5.789, 9.552, 24.127], [3.859, 5.458, 27.992], [3.859, 6.822, 29.924], [5.789, 8.187, 29.924], [5.789, 9.552, 27.992]]}, "superlattice_after_relaxing": {"cell_A": [[7.719, 0.0, 0.0], [0.0, 10.916, 0.0], [0.0, 0.0, 30.89]], "symbols": ["Zn", "S", "Zn", "S", "Zn", "Se", "Zn", "S", "Zn", "S", "Zn", "S", "Zn", "S", "Zn", "Se", "Zn", "S", "Zn", "S", "Zn", "S", "Zn", "S", "Zn", "S", "Zn", "Se", "Zn", "Se", "Zn", "Se", "Zn", "S", "Zn", "S", "Zn", "Se", "Zn", "S", "Zn", "S", "Zn", "S", "Zn", "S", "Zn", "Se", "Zn", "S", "Zn", "S", "Zn", "S", "Zn", "S", "Zn", "S", "Zn", "Se", "Zn", "Se", "Zn", "Se", "Al", "P", "Al", "P", "Al", "P", "Al", "P", "Al", "P", "Al", "P", "Al", "P", "Al", "P", "Al", "P", "Al", "P", "Al", "P", "Al", "P", "Al", "P", "Al", "P", "Al", "P", "Al", "P", "Al", "P", "Al", "P", "Al", "P", "Al", "P", "Al", "P", "Al", "P", "Al", "P", "Al", "P", "Al", "P", "Al", "P", "Al", "P", "Al", "P", "Al", "P", "Al", "P", "Al", "P", "Al", "P"], "positions_A": [[0.062, 0.046, 0.887], [0.01, 1.344, 2.843], [1.929, 2.671, 2.877], [1.93, 4.039, 0.949], [0.003, -0.011, 4.717], [0.007, 1.328, 6.739], [1.985, 2.733, 6.732], [1.927, 4.016, 4.783], [-0.001, 5.44, 0.886], [0.012, 6.673, 2.889], [1.931, 8.02, 2.81], [1.93, 9.489, 0.959], [0.006, 5.357, 4.822], [0.014, 6.684, 6.757], [1.871, 8.104, 6.785], [1.936, 9.463, 4.77], [3.797, 0.053, 0.926], [3.85, 1.341, 2.898], [5.791, 2.653, 2.873], [5.789, 4.037, 0.957], [3.857, 0.03, 4.826], [3.85, 1.336, 6.762], [5.732, 2.717, 6.736], [5.793, 4.013, 4.782], [3.861, 5.435, 0.854], [3.847, 6.676, 2.84], [5.788, 7.963, 2.865], [5.789, 9.508, 0.975], [3.856, 5.319, 4.722], [3.848, 6.688, 6.734], [5.852, 8.05, 6.733], [5.784, 9.466, 4.772], [0.06, -0.069, 8.731], [0.009, 1.344, 10.584], [1.928, 2.675, 10.606], [1.927, 4.011, 8.686], [-0.0, -0.025, 12.448], [-0.001, 1.36, 14.46], [1.991, 2.808, 14.539], [1.928, 4.011, 12.52], [-0.0, 5.344, 8.677], [0.013, 6.681, 10.603], [1.932, 8.034, 10.537], [1.934, 9.465, 8.682], [0.003, 5.352, 12.54], [-0.001, 6.734, 14.474], [1.864, 8.196, 14.59], [1.934, 9.46, 12.499], [3.801, -0.027, 8.676], [3.85, 1.337, 10.592], [5.791, 2.656, 10.588], [5.792, 4.01, 8.681], [3.859, 0.018, 12.52], [3.86, 1.345, 14.47], [5.727, 2.813, 14.526], [5.791, 4.011, 12.5], [3.86, 5.308, 8.728], [3.847, 6.687, 10.595], [5.787, 7.977, 10.609], [5.785, 9.468, 8.694], [3.857, 5.316, 12.474], [3.86, 6.755, 14.462], [5.855, 8.195, 14.613], [5.785, 9.459, 12.527], [0.0, 0.014, 16.483], [0.0, 1.439, 18.355], [1.928, 2.803, 18.348], [1.928, 4.151, 16.424], [0.0, 0.074, 20.285], [0.0, 1.443, 22.21], [1.929, 2.807, 22.211], [1.929, 4.167, 20.279], [-0.0, 0.075, 24.136], [-0.001, 1.436, 26.065], [1.93, 2.798, 26.073], [1.93, 4.167, 24.144], [0.002, 0.082, 28.0], [0.008, 1.433, 29.925], [1.931, 2.77, 29.903], [1.93, 4.167, 28.003], [-0.0, 5.486, 16.426], [-0.0, 6.904, 18.318], [1.931, 8.273, 18.352], [1.932, 9.613, 16.418], [0.0, 5.534, 20.258], [0.0, 6.894, 22.196], [1.93, 8.261, 22.216], [1.93, 9.627, 20.289], [0.0, 5.533, 24.131], [-0.001, 6.897, 26.062], [1.93, 8.262, 26.08], [1.929, 9.626, 24.147], [0.003, 5.533, 27.994], [0.01, 6.861, 29.935], [1.929, 8.218, 29.91], [1.929, 9.628, 28.019], [3.858, 0.043, 16.402], [3.859, 1.436, 18.314], [5.79, 2.803, 18.346], [5.79, 4.15, 16.419], [3.859, 0.076, 20.261], [3.859, 1.441, 22.196], [5.789, 2.807, 22.213], [5.789, 4.167, 20.279], [3.859, 0.077, 24.131], [3.86, 1.435, 26.066], [5.789, 2.803, 26.082], [5.789, 4.167, 24.148], [3.857, 0.083, 28.008], [3.851, 1.428, 29.944], [5.788, 2.755, 29.921], [5.789, 4.167, 28.022], [3.859, 5.46, 16.505], [3.859, 6.907, 18.359], [5.787, 8.272, 18.358], [5.786, 9.616, 16.43], [3.859, 5.532, 20.282], [3.859, 6.896, 22.21], [5.789, 8.259, 22.212], [5.789, 9.628, 20.289], [3.859, 5.531, 24.137], [3.86, 6.899, 26.061], [5.789, 8.265, 26.063], [5.789, 9.628, 24.136], [3.856, 5.533, 27.987], [3.849, 6.865, 29.919], [5.79, 8.175, 29.847], [5.789, 9.63, 27.995]]}, "run_times": ["r²SCAN+rVV10 relaxation of a strained layer in VASP, 2 runs (4 to 32 atoms): 40 to 1,739 s each on 16 vCPUs (AMD EPYC).", "r²SCAN and HSE06 levels of a strained layer in VASP, 2 runs (4 to 32 atoms): 37 to 1,557 s each on 16 vCPUs (AMD EPYC, Intel Xeon).", "r²SCAN levels of a strained layer, without and with spin–orbit coupling, in VASP, 2 runs (4 to 32 atoms): 24 to 489 s each on 16 vCPUs (AMD EPYC, Intel Xeon).", "r²SCAN relaxation of the superlattice in VASP (128 atoms): 2,143 s on 60 vCPUs (AMD EPYC)."]}